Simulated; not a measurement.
{"formula": "ZnTi(BO3)2", "space_group": "P2_1/c", "property": "point defect", "of": {"defect": "interstitial H"}, "method": {"name": "HSE06 supercell at one k-point, with the atoms held where r²SCAN left them after a search in PBEsol, and corrected for its size", "program": "VASP 6.6.1, with our DFT code for the band gap and the permittivities, and pydefect 0.10.1 for the correction"}, "notes": ["Charges from +1 to −1 were calculated, in a supercell of 120 atoms whose images lie 10.5 Å apart. There, at one mean-value k-point, away from Γ, VASP relaxed eleven defect structures with PBEsol, and then, with r²SCAN, the best at each charge that the defect held. A relaxation stops, often at its first step in the second functional, once it is predicted to gain under 4 meV more in the first or 8 meV in the second, and that gain is counted. One that runs out of steps may have up to 50 meV left. The size correction (after Kumagai and Oba) uses a static permittivity of 17 to 26 by axis.", "Only its likeliest places were calculated, so a lower one may have been missed. Only the nearest neighbours are listed, so longer bonds may be left out.", "In such a compound of Ti, HSE06's gap may be too wide as well as too narrow, and the levels' depths err with it.", "The remaining notes are on the crystal's structure and ground state.", "In a wide-gap oxide of Ti, V, Nb, Ta, Mo or W, the gap in r²SCAN is typically 0 to 15% below the measured edge of absorption, by our tests."], "values": {"host_band_gap_eV": 4.38, "stable_charges": [1, 0], "further_charges_may_be_stable": true, "transition_levels": [{"charges": "+1/0", "above_valence_band_eV": 3.28, "below_conduction_band_eV": 1.11}]}, "structure": {"cell": {"a": 4.433, "b": 5.65, "c": 8.614, "beta": 119.54}, "sites": [["Zn", "2a", 0, 0, 0], ["Ti", "2d", 0.5, 0, 0.5], ["B", "4e", 0.2483, 0.1294, 0.7472], ["O", "4e", 0.0642, 0.6735, 0.904], ["O", "4e", 0.2742, 0.1959, 0.9081], ["O", "4e", 0.4766, 0.5385, 0.7628]], "relaxed_in": "r²SCAN", "starting_structure": "a calculated one from the Open Quantum Materials Database"}, "ground_state": {"method": "r²SCAN", "program": "our DFT code", "energy_above_hull_meV_per_atom": 72, "magnetic_order": "none"}, "notes_on_the_results": {"notes": ["VASP then ran HSE06 on four of the defect's structures and on the perfect cell, with the atoms held. Those are the states that were stable in r²SCAN or might become so, and the hybrid hasn't tested any other charge. The valence-band top is the perfect cell's highest level, moved by r²SCAN's step from its k-point to the true top, and the gap of 4.4 eV is HSE06's by our DFT code.", "As the Fermi level rises through the gap, the defect's charge goes from +1 to 0. (+1/0) lies 3.28 eV above the valence-band top and 1.11 eV below the conduction-band bottom. No negative state was found to be stable in the gap (but no starting structure put a second electron into the first one's distortion).", "Counting from the valence-band top, the study from r²SCAN's energies, in the same gap, has (+1/0) at 3.27 eV. That study's energy at a charge of 0 isn't plain r²SCAN's, whose self-interaction tends to spread a carrier. The trapped electron's energy is taken from its orbital, as calculated in the same structure without that carrier.", "At a charge of +1, it has 1 O at 1.08 Å. At a charge of 0, with one unpaired electron and 95% of the atoms' spin on one Ti, it has 1 O at 1.07 Å.", "With self-interaction taken out, the study in r²SCAN traps an electron 1.12 eV from the conduction-band bottom, at a charge of 0. Methods can differ by half an eV or more on such a carrier, even on one structure."], "on_the_method": {"known_error": "This sort of defect wasn't checked systematically, but donors' levels deeper than 0.1 eV were 0.3 eV from measured ones on average, and anion vacancies' 0.5 eV."}}, "run_times": {"this_property": ["Our DFT code, r²SCAN single point (20 atoms, 48 k-points): 5 s on 4 vCPUs (AMD EPYC).", "Our DFT code, HSE06 single point with band energies (20 atoms, 36 k-points, bands at 5 k-points): 2.6 min on 16 vCPUs (Intel Xeon).", "Our DFT code, r²SCAN single point with band energies (20 atoms, 96 k-points, bands at 4 k-points): 15 s on 4 vCPUs (Intel Xeon).", "Our DFT code, r²SCAN DFPT Γ-point phonons, permittivity and Born charges with their ground state (20 atoms, 48 k-points, further k-points of its own for the field's response): 46 s on 16 vCPUs (Intel Xeon).", "pydefect, finite-size charge corrections, 18 runs: 2 to 4 s each on 4 vCPUs (AMD EPYC), summing to 43 s.", "Its runs, timed or not, include those on the perfect crystal, and the semilocal search for the defect's structures."]}}